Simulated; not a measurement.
{"formula": "Y2Te4O11", "space_group": "C2/c", "property": "infrared spectrum", "method": {"name": "r²SCAN, from the harmonic vibrations at Γ and the Born charges", "program": "dft", "known_error": "In our tests of r²SCAN on 200 measured infrared and Raman lines of 41 crystals, half of the frequencies were within 1.6% and nine in ten within 7%, soft ones worst, but no intensity was compared with a measurement."}, "notes": ["By symmetry, the optical modes are 25Ag + 26Bg, seen in Raman spectra alone; and 24Au + 24Bu, seen in infrared spectra alone.", "Only a few kinds of bond are examined in naming a mode's motion, so it may also stretch others.", "The lines are at their harmonic, transverse frequencies. Stability away from Γ wasn't calculated. Intensities are areas, averaged over directions and for a mole of the formula as it's written. A relative one has the largest as 100, and is null where symmetry forbids the line. Brackets give the direction of the field that is absorbed. Only the main shares of the kinetic energy are given.", "The values leave out spin–orbit coupling.", "The remaining notes are on the crystal's structure and ground state.", "The gap in r²SCAN is typically 20 to 30% too narrow, by our tests."], "caution": "Some of these results are doubtful; see the notes after them.", "structure": {"cell": {"a": 12.41, "b": 5.129, "c": 16.137, "beta": 105.62}, "sites": [["Y", "8f", 0.1188, 0.2487, 0.0367], ["Te", "8f", 0.121, 0.2206, 0.6985], ["Te", "8f", 0.1287, 0.2194, 0.3744], ["O", "4e", 0, 0.652, 0.25], ["O", "8f", 0.0242, 0.0813, 0.5959], ["O", "8f", 0.0707, 0.3906, 0.4553], ["O", "8f", 0.1464, 0.4444, 0.1671], ["O", "8f", 0.2075, 0.0448, 0.9465], ["O", "8f", 0.2468, 0.0642, 0.6263]], "relaxed_in": "r²SCAN", "starting_structure": "a calculated one from the Materials Project"}, "values": {"infrared_active_lines": 48, "strongest_line_cm-1": 558, "its_intensity_km_per_mol": 1763, "total_intensity_km_per_mol": 15180, "highest_polar_longitudinal_frequency_cm-1": 817, "lines": [{"frequency_cm-1": 44, "symmetry": "Bu (⊥ b)", "relative_intensity": 0, "raman_active": false, "kinetic_energy": "Te 51%, O 25%, Y 24%"}, {"frequency_cm-1": 44, "symmetry": "Au (∥ b)", "relative_intensity": 0, "raman_active": false, "kinetic_energy": "Te 56%, Y 24%, O 19%"}, {"frequency_cm-1": 57, "symmetry": "Bg", "relative_intensity": null, "raman_active": true, "kinetic_energy": "Te 81%, O 16%", "motion": "shifts Te₂O₅ groups"}, {"frequency_cm-1": 67, "symmetry": "Au (∥ b)", "relative_intensity": 0, "raman_active": false, "kinetic_energy": "Te 53%, Y 27%, O 20%"}, {"frequency_cm-1": 75, "symmetry": "Bu (⊥ b)", "relative_intensity": 24, "raman_active": false, "kinetic_energy": "Te 66%, O 19%, Y 15%"}, {"frequency_cm-1": 84, "symmetry": "Bg", "relative_intensity": null, "raman_active": true, "kinetic_energy": "O 50%, Te 43%"}, {"frequency_cm-1": 85, "symmetry": "Ag", "relative_intensity": null, "raman_active": true, "kinetic_energy": "Te 67%, O 26%", "motion": "shifts Te₂O₅ groups"}, {"frequency_cm-1": 93, "symmetry": "Ag", "relative_intensity": null, "raman_active": true, "kinetic_energy": "Te 75%, O 20%", "motion": "shifts TeO₃ groups"}, {"frequency_cm-1": 99, "symmetry": "Bg", "relative_intensity": null, "raman_active": true, "kinetic_energy": "Te 63%, O 25%", "motion": "shifts Te₂O₅ groups"}, {"frequency_cm-1": 106, "symmetry": "Bu (⊥ b)", "relative_intensity": 23, "raman_active": false, "kinetic_energy": "Te 59%, O 38%"}, {"frequency_cm-1": 107, "symmetry": "Bg", "relative_intensity": null, "raman_active": true, "kinetic_energy": "Te 65%, O 19%, Y 15%", "motion": "shifts TeO₃ groups"}, {"frequency_cm-1": 108, "symmetry": "Ag", "relative_intensity": null, "raman_active": true, "kinetic_energy": "O 51%, Te 43%"}, {"frequency_cm-1": 123, "symmetry": "Au (∥ b)", "relative_intensity": 0, "raman_active": false, "kinetic_energy": "Te 63%, O 30%"}, {"frequency_cm-1": 124, "symmetry": "Ag", "relative_intensity": null, "raman_active": true, "kinetic_energy": "Te 61%, O 20%, Y 19%"}, {"frequency_cm-1": 126, "symmetry": "Bg", "relative_intensity": null, "raman_active": true, "kinetic_energy": "Te 67%, O 19%", "motion": "shifts TeO₃ groups"}, {"frequency_cm-1": 126, "symmetry": "Bu (⊥ b)", "relative_intensity": 2, "raman_active": false, "kinetic_energy": "Te 50%, O 25%, Y 25%"}, {"frequency_cm-1": 129, "symmetry": "Ag", "relative_intensity": null, "raman_active": true, "kinetic_energy": "Te 60%, Y 20%, O 20%"}, {"frequency_cm-1": 132, "symmetry": "Au (∥ b)", "relative_intensity": 7, "raman_active": false, "kinetic_energy": "Te 64%, O 21%, Y 16%"}, {"frequency_cm-1": 138, "symmetry": "Bg", "relative_intensity": null, "raman_active": true, "kinetic_energy": "Te 67%, O 19%"}, {"frequency_cm-1": 139, "symmetry": "Au (∥ b)", "relative_intensity": 0, "raman_active": false, "kinetic_energy": "Te 55%, Y 26%, O 20%"}, {"frequency_cm-1": 146, "symmetry": "Bg", "relative_intensity": null, "raman_active": true, "kinetic_energy": "O 46%, Te 43%"}, {"frequency_cm-1": 150, "symmetry": "Ag", "relative_intensity": null, "raman_active": true, "kinetic_energy": "Te 53%, Y 34%"}, {"frequency_cm-1": 157, "symmetry": "Bu (⊥ b)", "relative_intensity": 10, "raman_active": false, "kinetic_energy": "Te 59%, O 37%"}, {"frequency_cm-1": 159, "symmetry": "Ag", "relative_intensity": null, "raman_active": true, "kinetic_energy": "Te 51%, O 37%"}, {"frequency_cm-1": 173, "symmetry": "Au (∥ b)", "relative_intensity": 3, "raman_active": false, "kinetic_energy": "O 48%, Te 44%"}, {"frequency_cm-1": 176, "symmetry": "Bu (⊥ b)", "relative_intensity": 67, "raman_active": false, "kinetic_energy": "O 58%, Y 33%"}, {"frequency_cm-1": 180, "symmetry": "Bg", "relative_intensity": null, "raman_active": true, "kinetic_energy": "Y 47%, O 39%"}, {"frequency_cm-1": 185, "symmetry": "Au (∥ b)", "relative_intensity": 10, "raman_active": false, "kinetic_energy": "Y 46%, O 34%, Te 20%"}, {"frequency_cm-1": 188, "symmetry": "Ag", "relative_intensity": null, "raman_active": true, "kinetic_energy": "Y 36%, Te 35%, O 29%"}, {"frequency_cm-1": 189, "symmetry": "Bu (⊥ b)", "relative_intensity": 4, "raman_active": false, "kinetic_energy": "O 43%, Y 36%, Te 21%"}, {"frequency_cm-1": 189, "symmetry": "Au (∥ b)", "relative_intensity": 0, "raman_active": false, "kinetic_energy": "O 50%, Te 32%, Y 18%"}, {"frequency_cm-1": 193, "symmetry": "Ag", "relative_intensity": null, "raman_active": true, "kinetic_energy": "Y 61%, Te 22%, O 17%"}, {"frequency_cm-1": 193, "symmetry": "Bg", "relative_intensity": null, "raman_active": true, "kinetic_energy": "Y 56%, Te 25%, O 19%"}, {"frequency_cm-1": 199, "symmetry": "Bu (⊥ b)", "relative_intensity": 8, "raman_active": false, "kinetic_energy": "O 46%, Te 34%, Y 20%"}, {"frequency_cm-1": 199, "symmetry": "Au (∥ b)", "relative_intensity": 19, "raman_active": false, "kinetic_energy": "O 51%, Y 26%, Te 24%"}, {"frequency_cm-1": 205, "symmetry": "Bg", "relative_intensity": null, "raman_active": true, "kinetic_energy": "O 44%, Y 38%, Te 18%"}, {"frequency_cm-1": 207, "symmetry": "Bu (⊥ b)", "relative_intensity": 4, "raman_active": false, "kinetic_energy": "O 56%, Y 24%, Te 20%"}, {"frequency_cm-1": 209, "symmetry": "Ag", "relative_intensity": null, "raman_active": true, "kinetic_energy": "Y 58%, O 28%"}, {"frequency_cm-1": 212, "symmetry": "Bg", "relative_intensity": null, "raman_active": true, "kinetic_energy": "Y 52%, O 34%"}, {"frequency_cm-1": 222, "symmetry": "Bu (⊥ b)", "relative_intensity": 13, "raman_active": false, "kinetic_energy": "O 55%, Y 34%"}, {"frequency_cm-1": 224, "symmetry": "Au (∥ b)", "relative_intensity": 0, "raman_active": false, "kinetic_energy": "O 63%, Y 21%, Te 15%"}, {"frequency_cm-1": 228, "symmetry": "Ag", "relative_intensity": null, "raman_active": true, "kinetic_energy": "O 71%, Y 17%"}, {"frequency_cm-1": 236, "symmetry": "Bg", "relative_intensity": null, "raman_active": true, "kinetic_energy": "O 91%"}, {"frequency_cm-1": 239, "symmetry": "Bg", "relative_intensity": null, "raman_active": true, "kinetic_energy": "O 82%"}, {"frequency_cm-1": 242, "symmetry": "Ag", "relative_intensity": null, "raman_active": true, "kinetic_energy": "O 94%"}, {"frequency_cm-1": 242, "symmetry": "Au (∥ b)", "relative_intensity": 10, "raman_active": false, "kinetic_energy": "O 83%"}, {"frequency_cm-1": 261, "symmetry": "Bu (⊥ b)", "relative_intensity": 36, "raman_active": false, "kinetic_energy": "O 70%, Y 20%"}, {"frequency_cm-1": 263, "symmetry": "Ag", "relative_intensity": null, "raman_active": true, "kinetic_energy": "O 75%"}, {"frequency_cm-1": 279, "symmetry": "Au (∥ b)", "relative_intensity": 3, "raman_active": false, "kinetic_energy": "O 50%, Y 26%, Te 24%"}, {"frequency_cm-1": 284, "symmetry": "Bu (⊥ b)", "relative_intensity": 43, "raman_active": false, "kinetic_energy": "O 80%, Te 19%", "motion": "bends TeO₃ groups"}, {"frequency_cm-1": 292, "symmetry": "Bg", "relative_intensity": null, "raman_active": true, "kinetic_energy": "O 80%"}, {"frequency_cm-1": 295, "symmetry": "Au (∥ b)", "relative_intensity": 0, "raman_active": false, "kinetic_energy": "O 88%", "motion": "bends TeO₃ groups"}, {"frequency_cm-1": 299, "symmetry": "Ag", "relative_intensity": null, "raman_active": true, "kinetic_energy": "O 87%"}, {"frequency_cm-1": 302, "symmetry": "Bu (⊥ b)", "relative_intensity": 29, "raman_active": false, "kinetic_energy": "O 83%"}, {"frequency_cm-1": 304, "symmetry": "Ag", "relative_intensity": null, "raman_active": true, "kinetic_energy": "O 89%"}, {"frequency_cm-1": 310, "symmetry": "Bg", "relative_intensity": null, "raman_active": true, "kinetic_energy": "O 90%", "motion": "stretches Y–O"}, {"frequency_cm-1": 318, "symmetry": "Bu (⊥ b)", "relative_intensity": 38, "raman_active": false, "kinetic_energy": "O 92%", "motion": "bends Te₂O₅ groups"}, {"frequency_cm-1": 323, "symmetry": "Bg", "relative_intensity": null, "raman_active": true, "kinetic_energy": "O 94%"}, {"frequency_cm-1": 324, "symmetry": "Au (∥ b)", "relative_intensity": 0, "raman_active": false, "kinetic_energy": "O 90%"}, {"frequency_cm-1": 354, "symmetry": "Bu (⊥ b)", "relative_intensity": 12, "raman_active": false, "kinetic_energy": "O 95%"}, {"frequency_cm-1": 364, "symmetry": "Ag", "relative_intensity": null, "raman_active": true, "kinetic_energy": "O 88%"}, {"frequency_cm-1": 365, "symmetry": "Au (∥ b)", "relative_intensity": 6, "raman_active": false, "kinetic_energy": "O 89%"}, {"frequency_cm-1": 370, "symmetry": "Au (∥ b)", "relative_intensity": 16, "raman_active": false, "kinetic_energy": "O 95%", "motion": "bends Te₂O₅ groups"}, {"frequency_cm-1": 373, "symmetry": "Ag", "relative_intensity": null, "raman_active": true, "kinetic_energy": "O 95%", "motion": "bends Te₂O₅ groups"}, {"frequency_cm-1": 373, "symmetry": "Bu (⊥ b)", "relative_intensity": 6, "raman_active": false, "kinetic_energy": "O 96%", "motion": "stretches Y–O"}, {"frequency_cm-1": 374, "symmetry": "Bg", "relative_intensity": null, "raman_active": true, "kinetic_energy": "O 95%", "motion": "bends Te₂O₅ groups"}, {"frequency_cm-1": 387, "symmetry": "Ag", "relative_intensity": null, "raman_active": true, "kinetic_energy": "O 92%", "motion": "stretches Y–O"}, {"frequency_cm-1": 389, "symmetry": "Au (∥ b)", "relative_intensity": 5, "raman_active": false, "kinetic_energy": "O 85%", "motion": "stretches Y–O"}, {"frequency_cm-1": 391, "symmetry": "Bg", "relative_intensity": null, "raman_active": true, "kinetic_energy": "O 93%", "motion": "stretches Y–O"}, {"frequency_cm-1": 414, "symmetry": "Ag", "relative_intensity": null, "raman_active": true, "kinetic_energy": "O 98%", "motion": "bends TeO₃ groups"}, {"frequency_cm-1": 417, "symmetry": "Bg", "relative_intensity": null, "raman_active": true, "kinetic_energy": "O 98%", "motion": "bends TeO₃ groups"}, {"frequency_cm-1": 418, "symmetry": "Bu (⊥ b)", "relative_intensity": 17, "raman_active": false, "kinetic_energy": "O 95%", "motion": "bends TeO₃ groups"}, {"frequency_cm-1": 425, "symmetry": "Au (∥ b)", "relative_intensity": 2, "raman_active": false, "kinetic_energy": "O 95%", "motion": "bends TeO₃ groups"}, {"frequency_cm-1": 438, "symmetry": "Bg", "relative_intensity": null, "raman_active": true, "kinetic_energy": "O 93%", "motion": "bends TeO₃ groups"}, {"frequency_cm-1": 439, "symmetry": "Ag", "relative_intensity": null, "raman_active": true, "kinetic_energy": "O 94%", "motion": "bends TeO₃ groups"}, {"frequency_cm-1": 465, "symmetry": "Bu (⊥ b)", "relative_intensity": 0, "raman_active": false, "kinetic_energy": "O 98%", "motion": "bends TeO₃ groups"}, {"frequency_cm-1": 465, "symmetry": "Au (∥ b)", "relative_intensity": 7, "raman_active": false, "kinetic_energy": "O 97%", "motion": "bends TeO₃ groups"}, {"frequency_cm-1": 558, "symmetry": "Bu (⊥ b)", "relative_intensity": 100, "raman_active": false, "kinetic_energy": "O 95%", "motion": "stretches Te–O antisymmetrically"}, {"frequency_cm-1": 580, "symmetry": "Bg", "relative_intensity": null, "raman_active": true, "kinetic_energy": "O 96%", "motion": "stretches Te–O antisymmetrically"}, {"frequency_cm-1": 608, "symmetry": "Bu (⊥ b)", "relative_intensity": 54, "raman_active": false, "kinetic_energy": "O 90%", "motion": "stretches Te–O"}, {"frequency_cm-1": 610, "symmetry": "Au (∥ b)", "relative_intensity": 82, "raman_active": false, "kinetic_energy": "O 91%", "motion": "stretches Te–O antisymmetrically"}, {"frequency_cm-1": 617, "symmetry": "Ag", "relative_intensity": null, "raman_active": true, "kinetic_energy": "O 92%", "motion": "stretches Te–O antisymmetrically"}, {"frequency_cm-1": 628, "symmetry": "Bg", "relative_intensity": null, "raman_active": true, "kinetic_energy": "O 93%", "motion": "stretches Te–O antisymmetrically"}, {"frequency_cm-1": 660, "symmetry": "Bu (⊥ b)", "relative_intensity": 39, "raman_active": false, "kinetic_energy": "O 90%", "motion": "stretches Te–O antisymmetrically"}, {"frequency_cm-1": 665, "symmetry": "Au (∥ b)", "relative_intensity": 32, "raman_active": false, "kinetic_energy": "O 89%", "motion": "stretches Te–O antisymmetrically"}, {"frequency_cm-1": 681, "symmetry": "Bg", "relative_intensity": null, "raman_active": true, "kinetic_energy": "O 89%", "motion": "stretches Te–O antisymmetrically"}, {"frequency_cm-1": 683, "symmetry": "Ag", "relative_intensity": null, "raman_active": true, "kinetic_energy": "O 90%", "motion": "stretches Te–O antisymmetrically"}, {"frequency_cm-1": 684, "symmetry": "Bu (⊥ b)", "relative_intensity": 34, "raman_active": false, "kinetic_energy": "O 91%", "motion": "stretches Te–O antisymmetrically"}, {"frequency_cm-1": 696, "symmetry": "Au (∥ b)", "relative_intensity": 7, "raman_active": false, "kinetic_energy": "O 91%", "motion": "stretches Te–O"}, {"frequency_cm-1": 699, "symmetry": "Bg", "relative_intensity": null, "raman_active": true, "kinetic_energy": "O 91%", "motion": "stretches Te–O antisymmetrically"}, {"frequency_cm-1": 700, "symmetry": "Ag", "relative_intensity": null, "raman_active": true, "kinetic_energy": "O 90%", "motion": "stretches Te–O antisymmetrically"}, {"frequency_cm-1": 741, "symmetry": "Bu (⊥ b)", "relative_intensity": 36, "raman_active": false, "kinetic_energy": "O 93%", "motion": "stretches Te–O"}, {"frequency_cm-1": 755, "symmetry": "Au (∥ b)", "relative_intensity": 42, "raman_active": false, "kinetic_energy": "O 92%", "motion": "stretches Te–O"}, {"frequency_cm-1": 755, "symmetry": "Ag", "relative_intensity": null, "raman_active": true, "kinetic_energy": "O 92%", "motion": "stretches Te–O"}, {"frequency_cm-1": 771, "symmetry": "Bg", "relative_intensity": null, "raman_active": true, "kinetic_energy": "O 93%", "motion": "stretches Te–O"}, {"frequency_cm-1": 772, "symmetry": "Bu (⊥ b)", "relative_intensity": 3, "raman_active": false, "kinetic_energy": "O 92%", "motion": "stretches Te–O"}, {"frequency_cm-1": 785, "symmetry": "Au (∥ b)", "relative_intensity": 7, "raman_active": false, "kinetic_energy": "O 90%", "motion": "stretches Te–O"}, {"frequency_cm-1": 787, "symmetry": "Ag", "relative_intensity": null, "raman_active": true, "kinetic_energy": "O 93%", "motion": "stretches Te–O"}, {"frequency_cm-1": 789, "symmetry": "Bg", "relative_intensity": null, "raman_active": true, "kinetic_energy": "O 92%", "motion": "stretches Te–O"}]}, "ground_state": {"method": "r²SCAN", "program": "dft", "energy_above_hull_meV_per_atom": 0, "magnetic_order": "none"}, "notes_on_the_results": {"notes": ["The second strongest line, at 610 cm⁻¹, is 82% as strong as the strongest, so a small error could make them change places.", "The Born charges, as means over directions and each element's atoms, are 4.29 for Y, 3.98 for Te and −2.23 for O. A line's dipole needn't follow from the mean Born charges, since their principal values run from 2.62 to 6.27 for Te and from −5.12 to −1.11 for O."]}, "run_times": {"this_property": ["r²SCAN DFPT Γ-point phonons, permittivity and Born charges with their ground state (34 atoms, 25 k-points, further k-points of its own for the field's response): 2.5 min on 16 vCPUs (AMD EPYC)."]}}